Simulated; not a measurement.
{"formula": "ZnNi3B4O10", "space_group": "P1", "property": "magnetic ground state among collinear orders", "method": {"name": "r²SCAN+U (U = 2.4 eV on Ni)", "program": "dft", "known_error": "On oxides and halides with a U in our tests, it told rightly whether a magnet has a net moment or is an antiferromagnet in 158 of 184, missed measured ordered moments by 0.3 μB on average, and gave an order to 10 of 11 that really have none. Its competing phases and elements may have used any of our builds. Put on one zero, their energies agreed within 0.13 meV per atom in nine of ten, but about one magnetic run in fifty ended in another state."}, "notes": ["The moments are spins alone, and a site's is that within a sphere whose radius is about 0.4 of its atom's shortest bond.", "A label such as Ni1 counts that element's sites, in the structure's order.", "In our tests on oxides of divalent Mn or Ni, the gap in r²SCAN with a U was mostly too narrow, by up to 1.8 eV."], "caution": "Some of these results are doubtful; see the notes after them.", "structure": {"cell": {"a": 3.104, "b": 6.178, "c": 9.135, "alpha": 104.26, "beta": 90.3, "gamma": 91.89}, "sites": [["Zn", "1a", -0.0001, 0.0019, 0.0042], ["Ni", "1a", 0.4613, 0.4207, 0.7079], ["Ni", "1a", 0.4926, 0.8372, 0.2565], ["Ni", "1a", 0.9731, 0.5947, 0.463], ["B", "1a", 0.0375, 0.5332, 0.0013], ["B", "1a", 0.0661, 0.0933, 0.5276], ["B", "1a", 0.3982, 0.3371, 0.1936], ["B", "1a", 0.4319, 0.8964, 0.7175], ["O", "1a", 0.1785, 0.3574, 0.0609], ["O", "1a", 0.2888, 0.0722, 0.6592], ["O", "1a", 0.4732, 0.5239, 0.3087], ["O", "1a", 0.478, 0.6918, 0.62], ["O", "1a", 0.5034, 0.9413, 0.8668], ["O", "1a", 0.5103, 0.1258, 0.186], ["O", "1a", 0.9589, 0.3081, 0.5393], ["O", "1a", 0.9648, 0.4923, 0.852], ["O", "1a", 0.9923, 0.7384, 0.1008], ["O", "1a", 0.9886, 0.9094, 0.4124]], "relaxed_in": "r²SCAN+U (U = 2.4 eV on Ni)", "starting_structure": "a calculated one from the Materials Project"}, "values": {"magnetic_order": "antiferromagnetic", "kind_of_order_is_decided_in_this_method": true, "net_moment_μB_per_formula_unit": 0.0, "site_moments_μB": {"Ni1": [1.71, -1.71], "Ni2": [1.72, -1.72], "Ni3": [1.72, -1.72], "O3": [0.08, -0.08], "O4": [0.08, -0.08], "O7": [0.07, -0.07], "O8": [0.04, -0.04], "O9": [0.05, -0.05], "O10": [0.08, -0.08]}, "list_of_orders": [{"order": "the ground state's order (spins opposed in none of the Ni2–Ni3 pairs at 3.09 Å, none of the Ni1–Ni3 pairs at 3.12 Å, all of the Ni1–Ni2 pairs at 4.77 Å and all at 5.04 Å)", "energy_meV_per_magnetic_atom": -3.0}, {"order": "spins opposed in none of the Ni2–Ni3 pairs at 3.09 Å, none of the Ni1–Ni3 pairs at 3.12 Å, none of the Ni1–Ni2 pairs at 4.77 Å and all at 5.04 Å", "energy_meV_per_magnetic_atom": -1.6}, {"order": "spins opposed in none of the Ni2–Ni3 pairs at 3.09 Å, none of the Ni1–Ni3 pairs at 3.12 Å, all of the Ni1–Ni2 pairs at 4.77 Å and none at 5.04 Å", "energy_meV_per_magnetic_atom": -1.4}, {"order": "spins opposed in all of the Ni2–Ni3 pairs at 3.09 Å, none of the Ni1–Ni3 pairs at 3.12 Å, all of the Ni1–Ni2 pairs at 4.77 Å and all at 5.04 Å", "energy_meV_per_magnetic_atom": 0.0}, {"order": "parallel spins", "energy_meV_per_magnetic_atom": 0}]}, "ground_state": {"method": "r²SCAN+U", "program": "dft", "energy_above_hull_meV_per_atom": 19}, "notes_on_the_results": {"notes": ["By their coarse meshes of k-points, the list's energies can be several meV off.", "Spins are parallel out to 3.12 Å, and opposed in all of the Ni1–Ni2 pairs at 4.77 Å and in all of the Ni2–Ni3 pairs at 4.78 Å. The spins form alternating (011) layers, 4.5 Å apart.", "This is the lowest state found from 33 collinear starts. The list's distances and energies, per Ni, are from rougher runs with fewer k-points, on the structure relaxed from parallel spins. With the full k-points, and relaxed only where that promised a gain, this state lies 3.0 meV per Ni below parallel spins. Relaxing this order promised next to no gain, so its structure is the one to which the parallel start relaxed. The list leaves out further states, from −0.7 up."]}}